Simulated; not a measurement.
{"formula": "CuScSe2", "space_group": "P2_1/c", "property": "Bader charges", "method": {"name": "r²SCAN, with Bader's analysis of the density", "program": "our DFT code", "known_error": "In our tests on over 100 crystals, our DFT code's and VASP's mean charges of an element differed by 0.01 e in the median, and by about 0.3 e at most, in perchlorates, where our DFT code's match a calculation with all the electrons."}, "notes": ["A Bader charge is not an oxidation state: in a salt it's usually smaller, and in an alloy it also counts how the atoms share the space.", "Our own script averages the atoms' charges, and gives any maximum of the density on a bond between two like atoms of a non-metal or metalloid to those atoms.", "The remaining notes are on the crystal's structure and ground state.", "r²SCAN puts Cu's and Ag's filled d levels too high, so such a compound's gap is typically 0.6 to 1.1 eV too narrow, and can close."], "structure": {"cell": {"a": 9.222, "b": 7.77, "c": 12.672, "beta": 132.96}, "sites": [["Cu", "4e", 0.1686, 0.0017, 0.3953], ["Cu", "4e", 0.3283, 0.2489, 0.3541], ["Sc", "4e", 0.001, 0.2432, 0.5056], ["Sc", "4e", 0.4958, 0.4989, 0.2402], ["Se", "4e", 0.1614, 0.504, 0.7004], ["Se", "4e", 0.1695, 0.5053, 0.2081], ["Se", "4e", 0.3342, 0.7468, 0.5425], ["Se", "4e", 0.3332, 0.2422, 0.0481]], "relaxed_in": "r²SCAN", "starting_structure": "a calculated one from the Alexandria database"}, "values": {"mean_charges_e": {"Cu": 0.42, "Sc": 1.77, "Se": -1.09}, "mean_basin_volumes_Å3": {"Cu": 14.0, "Sc": 10.8, "Se": 29.2}}, "ground_state": {"method": "r²SCAN", "program": "our DFT code", "energy_above_hull_meV_per_atom": 0, "magnetic_order": "none"}, "run_times": {"this_property": ["Our DFT code, r²SCAN single point with Bader charges (32 atoms, 54 k-points): 48 s on 16 vCPUs (Intel Xeon)."]}}